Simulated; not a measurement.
{"subject": "A step of wet etching: the Si–O bond of Si(C₂H₅)(OH)₂–OSiH₃, attacked in water by HF with H₃O⁺, with 3 further water molecules", "context": "The cluster is a free molecule that stands for one site of a low-k film or a silane's monolayer, with no lattice to hold it. The etchant is met in acidified HF. Clusters and etchants are crossed systematically, so this needn't be a workable etch, and one step's rate isn't a film's etch rate.", "cluster_smiles": "CC[Si:1](O)(O)[O:2][SiH3]", "etchant_smiles": "[FH:3].[OH3+]", "numbered_atoms": "1 is the centre, 2 leaves it, and 3 or an atom like it attacks. Protons on N, O, S and halogens are free to move, so the names are of the starting forms.", "total_charge": 1, "method": {"search": "A learned potential (OrbMol-v2), with a correction for the solvent that we fitted to DFT, searched at random for the complexes, intermediates and saddles, with protons passing directly or by way of the other molecules. It kept only paths on which the named etchant breaks the named bond, though a water may bind the centre too, and which leave the cluster's other bonds whole. So an attack by another of the molecules, on another bond or on a capping group may be faster. Most of that search ran on a quicker network that we taught to copy the potential, which then refined the lowest. All structures are closed shells, so no path by way of radicals, or of the solid's own electrons and holes, was searched.", "structures_and_vibrations": "B3LYP-D4 in PySCF, in a C-PCM continuum of water with SMD's radii (but at least 2 Å for metals), then converged the lowest candidates, followed each saddle downhill to both its ends by relaxations in short steps, and gave the vibrations, by differences of its forces. Its basis is def2-SVP on H to F, and def2-TZVP on heavier atoms without the main groups' f functions, with diffuse functions on N, chalcogens and halogens. Every structure, vibration and energy here is from DFT or beyond. ", "energies": "Final energies are single points by PySCF, in the def2-TZVPD basis with density fitting, in SMD's continuum of water at 25 °C, with SMD18's radii for Br and I and at least 2 Å for each metal. Elements past Kr have def2's scalar-relativistic core potentials, and there is no other relativity, no spin–orbit coupling and no counterpoise correction. The second continuum is C-PCM, with 1.2 times the van der Waals radii (1.32 Å for H, and at least 2.4 Å for metals) and no surface tensions. The values in a vacuum are on the same structures. There most ions with two or more negative charges don't bind their last electrons, which only the basis holds in. CCSD(T) is a composite estimate of its basis limit in a vacuum, with ωB97M-V's solvation energy added: Hartree–Fock in quadruple zeta, MP2's correlation extrapolated from triple and quadruple zeta (both by PySCF), and Psi4's DLPNO-CCSD(T) less its local MP2 in triple zeta, with its normal cut-offs, but for a tight one on pairs and looser ones on triples. The bases are jun-cc-pV(n+d)Z for H, B to F and Al to Cl, cc-pwCVnZ for the d block, and aug-cc-pwCVnZ less its highest diffuse shell for the heavier p block, with core potentials from Cu on. The d block's outer cores and the heavier p block's d shells are correlated, and other cores are frozen. On 14 small reactions of ours, the local approximation was 0.014 eV (0.6% of their mean size) from canonical CCSD(T) on average, and at most 0.04 eV (3%), and bound every complex a little too weakly.", "charges_and_bond_orders": "Charges, Wiberg's bond orders (both in intrinsic atomic orbitals) and frontier levels are ωB97M-V's in SMD. Atoms are numbered by their lines in that point's own structure, and angles are in degrees.", "free_energies": "A free energy adds to each method's energy the zero-point and thermal terms of a rigid rotor and harmonic oscillator, with Grimme's free-rotor entropy for soft modes, at 1 mol/L. Each state is the lowest arrangement that was found for it, with no symmetry number or entropy of conformers, so values are for one bond. Changes of conformer and of hydrogen bonds, the moves of protons away from an intermediate's centre or within the reactants' and products' complexes, and a metal's uptake of water are all taken to be fast.", "barriers_and_rates": "The barrier is the largest rise in free energy along the path, from the separate reactants, their complex, or any intermediate that is reached before that rise's top. B3LYP-D4, with estimated thermal terms, judges which minima off the path are so reached. But where such a minimum seemed deep enough to raise the barrier, and its way in lay within about 30 kJ/mol of that top, ωB97M-V at 25 °C settles it for all methods. Every method's barrier is along the path that is lowest by ωB97M-V, which needn't be its own lowest. Rates are Eyring's, with no tunnelling or recrossing. The continuum is that of pure water at 25 °C at every temperature, which is a rough stand-in for a hot or concentrated bath, and its own entropy is counted in the energy. Bringing molecules together costs a gas's entropy here, so a barrier from the separate reactants probably grows too fast with temperature, by roughly 15 kJ/mol in 100 K, and these rates give no reliable activation energy."}, "known_errors": "These calculations missed their check against measurements, in every method. On 31 measured rates of molecules in water, ωB97M-V's barriers are 13 kJ/mol (17%) off on average, which is over a hundredfold in rate. It orders 49 of 53 clearly different pairs of molecules' rates rightly, but its differences are about as far off as the measured ones are large. Against 19 etch rates of Si, Ge and their compounds, each taken as one site's barrier, it's 27 kJ/mol (30%) off, and orders only 16 of 21 clear pairs rightly, so it doesn't predict selectivities. Its 22 activation energies are 30 kJ/mol (51%) too low on average. No molecule tested an oxidation, fluoride's attack on Si, or any bond of Si or Ge but Si–O, and nothing tested HfO₂, ZrO₂, a low-k film or any III–V compound but AlN. For Si–O bonds, ωB97M-V's barriers are 13 kJ/mol (19%) too high on average for four methylsiloxanes with H₃O⁺ and OH⁻, but 30 (30%) too low against six etch rates of silica. In our own tests, three new searches in place of the one, with an earlier and less thorough way of following them up, moved 102 barriers by 4 kJ/mol (6%) on average, 13 of them by over 10, and by at most 26. Converging and vibrating the structures again in a triple-zeta basis on every atom moved 21 smaller cases' barriers by 1.2 kJ/mol (1.4%) on average, and by at most 4. The forces leave out the grid's response. Adding it, on a finer grid, moved 34 structures' free energies by 0.3 kJ/mol on average (0.4% of a typical barrier), and by at most 3.", "separate_reactants": {"about": "The zero of every level is the cluster alone at 1 mol/L, and the etchant together with its waters at 1 mol/L, each in the continuum. That leaves out the coming together of HF and H₃O⁺ from a dilute bath, whose free energy is +21 kJ/mol by ωB97M-V at 1 mol/L, from three waters round each.", "cluster": {"centre": "Si3", "centre's_charge": 1.85, "centre's_neighbours": [{"atoms": "Si3–O6", "group": "O(Si), which leaves", "length_ang": 1.635, "bond_order": 0.72, "charge": -1.02, "hydrogen_bonds_accepted": 0}, {"atoms": "Si3–C2", "group": "CH₂(C)", "length_ang": 1.848, "bond_order": 0.78, "charge": -0.75, "angle_from_the_leaving_atom": 112}, {"atoms": "Si3–O4", "group": "OH", "length_ang": 1.654, "bond_order": 0.74, "charge": -0.92, "hydrogen_bonds_accepted": 0, "angle_from_the_leaving_atom": 104}, {"atoms": "Si3–O5", "group": "OH", "length_ang": 1.647, "bond_order": 0.76, "charge": -0.91, "hydrogen_bonds_accepted": 0, "angle_from_the_leaving_atom": 110}], "highest_filled_eV": -10.546, "lowest_empty_eV": 0.772}, "etchant_with_its_waters": {"molecules": "HF + H₃O⁺ + 3 H₂O", "highest_filled_eV": -12.274, "imaginary_modes_counted_as_real_per_cm": ["30i"]}}, "mechanism": "associative: the centre takes a new group, and the bond breaks afterwards", "lowest_path_found": [{"point": "the reactants' complex", "molecules": "Si₂C₂H₁₀O₃ + HF + H₃O⁺ + 3 H₂O", "free_energy_at_25_C_kJ_per_mol": {"ωB97M-V": 16.2, "PBE0-D3(BJ)": 9.4, "r²SCAN-D4": 12.7, "LC-ωPBE-D3(BJ)": 15.1, "ωB97M-V in C-PCM": 13.6}, "energy_without_thermal_terms_by_ωB97M-V_kJ_per_mol": -46.6, "centre": "Si3", "centre's_charge": 1.84, "centre's_neighbours": [{"atoms": "Si3–O6", "group": "O(Si), which leaves", "length_ang": 1.629, "bond_order": 0.75, "charge": -1.0, "hydrogen_bonds_accepted": 0}, {"atoms": "Si3–C2", "group": "CH₂(C)", "length_ang": 1.843, "bond_order": 0.81, "charge": -0.74, "angle_from_the_leaving_atom": 112}, {"atoms": "Si3–O4", "group": "OH", "length_ang": 1.671, "bond_order": 0.68, "charge": -0.86, "hydrogen_bonds_accepted": 1, "angle_from_the_leaving_atom": 109}, {"atoms": "Si3–O5", "group": "OH", "length_ang": 1.642, "bond_order": 0.75, "charge": -0.88, "hydrogen_bonds_accepted": 1, "angle_from_the_leaving_atom": 110}]}, {"point": "saddle 1", "what": "Between the two ends of its descents, Si3–F8 forms, H23 moves from F8 to O9, H24 moves from O9 to O12 and H29 moves from O11 to O4.", "unstable_mode_per_cm": "260i", "that_mode_mostly_changes": ["F8–H23", "Si3–F8", "O9–H23", "O11–H29"], "free_energy_at_25_C_kJ_per_mol": {"ωB97M-V": 63.4, "PBE0-D3(BJ)": 66.7, "r²SCAN-D4": 60.6, "LC-ωPBE-D3(BJ)": 67.8, "ωB97M-V in C-PCM": 62.8}, "energy_without_thermal_terms_by_ωB97M-V_kJ_per_mol": -2.0, "centre": "Si3", "centre's_charge": 1.81, "centre's_neighbours": [{"atoms": "Si3–O6", "group": "O(Si), which leaves", "length_ang": 1.623, "bond_order": 0.76, "charge": -1.0, "hydrogen_bonds_accepted": 0}, {"atoms": "Si3–C2", "group": "CH₂(C)", "length_ang": 1.848, "bond_order": 0.82, "charge": -0.72, "angle_from_the_leaving_atom": 120}, {"atoms": "Si3–O4", "group": "OH₂", "length_ang": 1.777, "bond_order": 0.51, "charge": -0.72, "hydrogen_bonds_accepted": 0, "angle_from_the_leaving_atom": 94}, {"atoms": "Si3–O5", "group": "OH", "length_ang": 1.654, "bond_order": 0.74, "charge": -0.86, "hydrogen_bonds_accepted": 1, "angle_from_the_leaving_atom": 116}, {"atoms": "Si3–F8", "group": "F", "length_ang": 2.31, "bond_order": 0.17, "charge": -0.59, "hydrogen_bonds_accepted": 1, "angle_from_the_leaving_atom": 83}], "other_changing_bonds": [{"atoms": "O4–H29", "length_ang": 1.106, "bond_order": 0.52}, {"atoms": "F8–H23", "length_ang": 1.178, "bond_order": 0.37}, {"atoms": "O9–H23", "length_ang": 1.171, "bond_order": 0.45}, {"atoms": "O9–H24", "length_ang": 1.023, "bond_order": 0.66}, {"atoms": "O11–H29", "length_ang": 1.347, "bond_order": 0.3}, {"atoms": "O12–H24", "length_ang": 1.562, "bond_order": 0.18}]}, {"point": "intermediate 1", "what": "an adduct", "molecules": "Si₂C₂H₁₁O₃F + H₃O⁺ + 3 H₂O", "free_energy_at_25_C_kJ_per_mol": {"ωB97M-V": 25.8, "PBE0-D3(BJ)": 34.0, "r²SCAN-D4": 30.9, "LC-ωPBE-D3(BJ)": 34.0, "ωB97M-V in C-PCM": 27.6}, "energy_without_thermal_terms_by_ωB97M-V_kJ_per_mol": -53.1, "centre": "Si3", "centre's_charge": 1.82, "centre's_neighbours": [{"atoms": "Si3–O6", "group": "O(Si), which leaves", "length_ang": 1.653, "bond_order": 0.71, "charge": -1.01, "hydrogen_bonds_accepted": 0}, {"atoms": "Si3–C2", "group": "CH₂(C)", "length_ang": 1.866, "bond_order": 0.78, "charge": -0.72, "angle_from_the_leaving_atom": 122}, {"atoms": "Si3–O4", "group": "OH", "length_ang": 1.694, "bond_order": 0.67, "charge": -0.84, "hydrogen_bonds_accepted": 1, "angle_from_the_leaving_atom": 117}, {"atoms": "Si3–O5", "group": "OH₂", "length_ang": 1.994, "bond_order": 0.34, "charge": -0.71, "hydrogen_bonds_accepted": 0, "angle_from_the_leaving_atom": 84}, {"atoms": "Si3–F8", "group": "F", "length_ang": 1.71, "bond_order": 0.51, "charge": -0.64, "hydrogen_bonds_accepted": 0, "angle_from_the_leaving_atom": 94}]}, {"point": "saddle 2", "what": "Between the two ends of its descents, H26 moves from O9 to O6.", "unstable_mode_per_cm": "559i", "that_mode_mostly_changes": ["O6–H26", "O9–H26"], "free_energy_at_25_C_kJ_per_mol": {"ωB97M-V": 52.3, "PBE0-D3(BJ)": 57.3, "r²SCAN-D4": 53.0, "LC-ωPBE-D3(BJ)": 54.8, "ωB97M-V in C-PCM": 52.0}, "energy_without_thermal_terms_by_ωB97M-V_kJ_per_mol": -12.7, "centre": "Si3", "centre's_charge": 1.83, "centre's_neighbours": [{"atoms": "Si3–O6", "group": "O(Si), which leaves", "length_ang": 1.849, "bond_order": 0.43, "charge": -0.92, "hydrogen_bonds_accepted": 1}, {"atoms": "Si3–C2", "group": "CH₂(C)", "length_ang": 1.871, "bond_order": 0.78, "charge": -0.73, "angle_from_the_leaving_atom": 93}, {"atoms": "Si3–O4", "group": "OH₂", "length_ang": 1.758, "bond_order": 0.54, "charge": -0.7, "hydrogen_bonds_accepted": 0, "angle_from_the_leaving_atom": 85}, {"atoms": "Si3–O5", "group": "OH", "length_ang": 1.666, "bond_order": 0.73, "charge": -0.89, "hydrogen_bonds_accepted": 0, "angle_from_the_leaving_atom": 87}, {"atoms": "Si3–F8", "group": "F", "length_ang": 1.708, "bond_order": 0.51, "charge": -0.65, "hydrogen_bonds_accepted": 0, "angle_from_the_leaving_atom": 169}], "other_changing_bonds": [{"atoms": "O6–H26", "length_ang": 1.213, "bond_order": 0.41}, {"atoms": "O9–H26", "length_ang": 1.203, "bond_order": 0.42}]}, {"point": "intermediate 2", "what": "an adduct", "molecules": "Si₂C₂H₁₂O₃F⁺ + 4 H₂O", "free_energy_at_25_C_kJ_per_mol": {"ωB97M-V": 41.5, "PBE0-D3(BJ)": 50.3, "r²SCAN-D4": 46.4, "LC-ωPBE-D3(BJ)": 46.7, "ωB97M-V in C-PCM": 35.4}, "energy_without_thermal_terms_by_ωB97M-V_kJ_per_mol": -25.0, "centre": "Si3", "centre's_charge": 1.84, "centre's_neighbours": [{"atoms": "Si3–O6", "group": "OH(Si), which leaves", "length_ang": 1.943, "bond_order": 0.36, "charge": -0.86, "hydrogen_bonds_accepted": 0}, {"atoms": "Si3–C2", "group": "CH₂(C)", "length_ang": 1.862, "bond_order": 0.79, "charge": -0.73, "angle_from_the_leaving_atom": 92}, {"atoms": "Si3–O4", "group": "OH", "length_ang": 1.659, "bond_order": 0.75, "charge": -0.88, "hydrogen_bonds_accepted": 0, "angle_from_the_leaving_atom": 83}, {"atoms": "Si3–O5", "group": "OH₂", "length_ang": 1.731, "bond_order": 0.57, "charge": -0.72, "hydrogen_bonds_accepted": 0, "angle_from_the_leaving_atom": 84}, {"atoms": "Si3–F8", "group": "F", "length_ang": 1.692, "bond_order": 0.53, "charge": -0.64, "hydrogen_bonds_accepted": 0, "angle_from_the_leaving_atom": 170}], "imaginary_modes_counted_as_real_per_cm": ["45i"]}, {"point": "saddle 3", "what": "Between the two ends of its descents, Si3–O6 breaks and H29 moves from O5 to O11.", "unstable_mode_per_cm": "114i", "that_mode_mostly_changes": ["Si3–O6"], "free_energy_at_25_C_kJ_per_mol": {"ωB97M-V": 45.7, "PBE0-D3(BJ)": 55.9, "r²SCAN-D4": 51.5, "LC-ωPBE-D3(BJ)": 54.1, "ωB97M-V in C-PCM": 44.9}, "energy_without_thermal_terms_by_ωB97M-V_kJ_per_mol": -18.9, "centre": "Si3", "centre's_charge": 1.85, "centre's_neighbours": [{"atoms": "Si3–O6", "group": "OH(Si), which leaves", "length_ang": 2.266, "bond_order": 0.2, "charge": -0.88, "hydrogen_bonds_accepted": 0}, {"atoms": "Si3–C2", "group": "CH₂(C)", "length_ang": 1.857, "bond_order": 0.79, "charge": -0.73, "angle_from_the_leaving_atom": 86}, {"atoms": "Si3–O4", "group": "OH", "length_ang": 1.653, "bond_order": 0.75, "charge": -0.89, "hydrogen_bonds_accepted": 0, "angle_from_the_leaving_atom": 79}, {"atoms": "Si3–O5", "group": "OH", "length_ang": 1.672, "bond_order": 0.68, "charge": -0.84, "hydrogen_bonds_accepted": 1, "angle_from_the_leaving_atom": 81}, {"atoms": "Si3–F8", "group": "F", "length_ang": 1.669, "bond_order": 0.56, "charge": -0.62, "hydrogen_bonds_accepted": 0, "angle_from_the_leaving_atom": 174}], "other_changing_bonds": [{"atoms": "O5–H29", "length_ang": 1.383, "bond_order": 0.26}, {"atoms": "O11–H29", "length_ang": 1.079, "bond_order": 0.56}], "other_imaginary_modes_counted_as_real_per_cm": ["23i"]}, {"point": "the products' complex", "molecules": "SiC₂H₇O₂F + SiH₄O + H₃O⁺ + 3 H₂O", "free_energy_at_25_C_kJ_per_mol": {"ωB97M-V": 13.0, "PBE0-D3(BJ)": 10.3, "r²SCAN-D4": 11.7, "LC-ωPBE-D3(BJ)": 17.1, "ωB97M-V in C-PCM": 16.7}, "energy_without_thermal_terms_by_ωB97M-V_kJ_per_mol": -57.5, "centre": "Si3", "centre's_charge": 1.89, "centre's_neighbours": [{"atoms": "Si3–O6", "group": "OH(Si), which leaves", "length_ang": 3.589, "bond_order": 0, "charge": -0.89, "hydrogen_bonds_accepted": 1}, {"atoms": "Si3–C2", "group": "CH₂(C)", "length_ang": 1.844, "bond_order": 0.79, "charge": -0.75}, {"atoms": "Si3–O4", "group": "OH", "length_ang": 1.632, "bond_order": 0.78, "charge": -0.93, "hydrogen_bonds_accepted": 0}, {"atoms": "Si3–O5", "group": "OH", "length_ang": 1.641, "bond_order": 0.76, "charge": -0.89, "hydrogen_bonds_accepted": 1}, {"atoms": "Si3–F8", "group": "F", "length_ang": 1.623, "bond_order": 0.62, "charge": -0.59, "hydrogen_bonds_accepted": 0}]}], "barrier": {"at_25_C_kJ_per_mol": {"ωB97M-V": 63.4, "PBE0-D3(BJ)": 66.7, "r²SCAN-D4": 60.6, "LC-ωPBE-D3(BJ)": 67.8, "ωB97M-V in C-PCM": 62.8}, "range_over_the_methods_kJ_per_mol": 7.2, "that_range_as_percent_of_ωB97M-V's_barrier": 11, "by_ωB97M-V_it_runs": "from the separate reactants to saddle 1", "its_parts_by_ωB97M-V_kJ_per_mol": {"energy_in_a_vacuum": -58.8, "the_continuum": 56.8, "zero_point_energy": 7.6, "thermal_enthalpy": -1.5, "minus_T_times_entropy": 59.2}, "the_same_rise_by_the_structures'_B3LYP-D4_kJ_per_mol": 68.0}, "rates": [{"celsius": 25, "barrier_by_ωB97M-V_kJ_per_mol": 63.4, "log10_of_the_rate_per_second_with_1_mol_per_L_of_etchant_with_its_parts_together": {"ωB97M-V": 1.7, "PBE0-D3(BJ)": 1.1, "r²SCAN-D4": 2.2, "LC-ωPBE-D3(BJ)": 0.9, "ωB97M-V in C-PCM": 1.8}}, {"celsius": 80, "barrier_by_ωB97M-V_kJ_per_mol": 74.5, "log10_of_the_rate_per_second_with_1_mol_per_L_of_etchant_with_its_parts_together": {"ωB97M-V": 1.8, "PBE0-D3(BJ)": 1.4, "r²SCAN-D4": 2.3, "LC-ωPBE-D3(BJ)": 1.2, "ωB97M-V in C-PCM": 1.9}}], "net_reaction": {"about": "That bond's reaction with the neutral reagent, between separate molecules in the continuum with no explicit water, each at 1 mol/L but for water, which is pure. Against eight measured equilibria, ωB97M-V's net reactions are 28 kJ/mol (109%) too favourable for the four in which HF replaces a borate's OH, and 6 (47%) off on average for the rest. Against the NBS tables (Wagman et al., J. Phys. Chem. Ref. Data 11, Suppl. 2, 1982), ωB97M-V in SMD hydrates a lone HF 14 kJ/mol (43%) too weakly, and a water 4 kJ/mol (16%) too strongly, which by itself makes the side with HF too high.", "smiles": "CC[Si](O)(O)O[SiH3] + F >> CC[Si](O)(O)F + O[SiH3]", "free_energy_at_25_C_kJ_per_mol": {"ωB97M-V": -31.9, "PBE0-D3(BJ)": -30.0, "r²SCAN-D4": -34.6, "LC-ωPBE-D3(BJ)": -28.8, "CCSD(T)": -29.9, "ωB97M-V in C-PCM": -28.5}, "energy_without_thermal_terms_by_ωB97M-V_kJ_per_mol": -26.8}, "other_saddles_or_held_points": {"about": "These are the structures' own B3LYP-D4 energies, with no thermal terms, above the reactants' complex. None is on the paths above.", "list": [{"between": ["the products' complex", "an adduct"], "is_a_saddle": true, "energy_kJ_per_mol": 33.1, "changing_bonds_ang": ["Si–O 2.30"]}, {"between": ["intermediate 2", "an adduct"], "is_a_saddle": true, "energy_kJ_per_mol": 51.5, "changing_bonds_ang": ["O–H 1.20", "O–H 1.22"]}, {"between": ["intermediate 1", "an adduct"], "is_a_saddle": true, "energy_kJ_per_mol": 52.5, "changing_bonds_ang": ["O–H 1.23", "O–H 1.18"]}, {"between": ["an adduct", "an adduct"], "is_a_saddle": true, "energy_kJ_per_mol": 54.3, "changing_bonds_ang": ["O–H 1.24", "O–H 1.19"]}, {"between": ["intermediate 1", "an adduct"], "is_a_saddle": true, "energy_kJ_per_mol": 56.7, "changing_bonds_ang": ["O–H 1.38", "O–H 1.20", "O–H 1.21", "O–H 1.08"]}, {"between": ["the reactants' complex", "an adduct"], "is_a_saddle": true, "energy_kJ_per_mol": 63.9, "changing_bonds_ang": ["Si–F 2.14", "O–H 1.52", "F–H 1.30", "O–H 1.09", "O–H 1.04", "O–H 1.04", "O–H 1.51"]}, {"between": ["intermediate 2", "an adduct"], "is_a_saddle": true, "energy_kJ_per_mol": 64.8, "changing_bonds_ang": ["O–H 1.76", "O–H 1.32", "O–H 1.12"]}, {"between": ["the reactants' complex", "an adduct"], "is_a_saddle": true, "energy_kJ_per_mol": 68.8, "changing_bonds_ang": ["Si–F 2.09", "F–H 1.33", "O–H 1.41", "O–H 1.07", "O–H 1.08"]}, {"between": ["the reactants' complex", "an adduct"], "is_a_saddle": true, "energy_kJ_per_mol": 69.3, "changing_bonds_ang": ["Si–F 2.14", "O–H 1.02", "F–H 1.19", "O–H 1.17", "O–H 1.56"]}]}, "starts_in_the_search": 9193, "series": ["Si(OH)₂R–OSiH₃, in which what changes is the group R on the centre", "Si(C₂H₅)(OH)₂–OSiH₃ with each etchant"], "structures_ang": {"the separate cluster": ["C 0.124 -1.518 -1.472", "C 1.119 -0.383 -1.182", "Si 0.474 0.916 -0.036", "O -0.852 1.711 -0.622", "O 1.714 1.959 0.257", "O -0.049 0.277 1.375", "Si -1.311 -0.297 2.260", "H -0.164 -2.048 -0.550", "H -0.801 -1.138 -1.935", "H 0.556 -2.263 -2.159", "H 2.049 -0.786 -0.744", "H 1.422 0.115 -2.121", "H -0.787 2.138 -1.489", "H 1.558 2.733 0.820", "H -1.802 0.764 3.173", "H -0.834 -1.451 3.057", "H -2.413 -0.728 1.367"], "the reactants' complex": ["C -2.328 2.135 -1.636", "C -0.797 2.257 -1.732", "Si 0.129 0.916 -0.871", "O -0.207 -0.577 -1.542", "O -0.363 0.773 0.689", "O 1.737 1.169 -0.926", "Si 3.277 0.608 -0.751", "F -2.455 -2.535 1.227", "O 1.383 -0.045 2.557", "O 1.692 -2.518 1.412", "O -2.721 -0.194 1.457", "O -0.284 -2.750 -0.132", "H -2.686 1.189 -2.074", "H -2.669 2.163 -0.589", "H -2.827 2.959 -2.170", "H -0.476 2.258 -2.789", "H -0.457 3.220 -1.313", "H -0.069 -0.715 -2.493", "H 0.284 0.497 1.392", "H 3.721 0.825 0.646", "H 3.328 -0.840 -1.067", "H 4.151 1.360 -1.680", "H -2.604 -1.475 1.325", "H 2.520 -2.538 0.905", "H 2.180 0.505 2.636", "H 1.012 -0.089 3.454", "H 1.661 -1.627 1.841", "H 0.536 -2.664 0.516", "H -3.405 0.148 0.858", "H -1.861 0.221 1.160", "H -1.129 -2.711 0.414", "H -0.274 -1.925 -0.722"], "saddle 1": ["C -0.083 -0.046 -3.622", "C -1.114 -0.344 -2.520", "Si -0.575 0.158 -0.825", "O -1.334 1.756 -0.652", "O 0.966 0.713 -0.595", "O -1.317 -0.470 0.474", "Si -1.818 -1.887 1.158", "F 0.540 -1.865 -0.825", "O 2.074 -2.300 0.900", "O 1.298 1.826 1.915", "O -1.196 2.793 1.564", "O 1.683 -0.717 2.905", "H 0.860 -0.586 -3.446", "H -0.464 -0.351 -4.610", "H 0.156 1.028 -3.675", "H -2.060 0.183 -2.731", "H -1.356 -1.418 -2.498", "H -1.174 2.416 -1.349", "H 1.673 0.061 -0.721", "H -0.722 -2.498 1.941", "H -2.941 -1.553 2.064", "H -2.284 -2.827 0.113", "H 1.316 -2.084 0.033", "H 1.915 -1.659 1.681", "H 2.980 -2.146 0.584", "H 1.338 1.541 0.973", "H 2.046 2.431 2.045", "H -0.266 2.579 1.846", "H -1.299 2.263 0.330", "H -1.257 3.762 1.527", "H 1.529 0.217 2.623", "H 0.886 -0.976 3.394"], "intermediate 1": ["C 2.669 0.303 -1.683", "C 1.382 1.142 -1.779", "Si -0.149 0.157 -1.371", "O -0.012 -1.294 -0.508", "O -0.195 1.015 0.429", "O -1.669 0.789 -1.523", "Si -2.908 0.662 -2.601", "F -0.213 -0.683 -2.859", "O -0.790 -1.632 3.412", "O -2.275 0.129 1.923", "O 1.122 -1.683 1.749", "O 2.108 0.750 1.923", "H 3.554 0.892 -1.973", "H 2.838 -0.064 -0.658", "H 2.629 -0.580 -2.341", "H 1.461 2.030 -1.134", "H 1.260 1.514 -2.811", "H 0.018 -2.082 -1.074", "H 0.629 0.987 0.972", "H -2.507 1.164 -3.938", "H -4.021 1.492 -2.084", "H -3.366 -0.744 -2.723", "H -0.946 0.720 1.010", "H 0.667 -1.564 0.835", "H -1.246 -2.482 3.525", "H -1.434 -1.039 2.952", "H -2.916 -0.299 1.331", "H -2.780 0.815 2.389", "H 1.614 -0.820 1.901", "H 0.356 -1.714 2.452", "H 2.175 1.178 2.792", "H 2.944 0.939 1.466"], "saddle 2": ["C 1.458 1.249 2.660", "C 0.011 1.157 2.151", "Si -0.468 -0.445 1.312", "O -1.430 -0.348 -0.157", "O 0.093 -1.933 1.809", "O 0.980 -0.406 0.163", "Si 2.107 -1.618 -0.102", "F -1.957 -0.628 2.128", "O 1.537 1.697 -0.886", "O -3.986 -0.385 -0.185", "O 0.415 1.602 -3.217", "O -0.780 -0.816 -2.633", "H 2.187 1.194 1.839", "H 1.692 0.432 3.363", "H 1.630 2.199 3.192", "H -0.689 1.320 2.986", "H -0.188 1.976 1.436", "H -4.323 -0.409 -1.096", "H -0.485 -2.416 2.417", "H 2.897 -1.905 1.113", "H 1.455 -2.843 -0.612", "H 3.005 -1.072 -1.148", "H 1.048 1.538 -3.949", "H -2.456 -0.381 -0.137", "H 1.169 2.442 -0.383", "H 1.237 0.663 -0.351", "H -4.358 -1.174 0.242", "H 1.117 1.720 -1.813", "H -0.008 0.714 -3.153", "H -1.601 -1.000 -3.119", "H -1.090 -0.526 -1.093", "H -0.220 -1.598 -2.779"], "intermediate 2": ["C -1.252 0.467 -2.110", "C -1.906 0.955 -0.804", "Si -0.651 1.458 0.477", "O -1.027 2.075 1.970", "O 0.988 0.970 0.204", "O -0.791 -0.251 1.393", "Si -0.566 -0.535 3.045", "F -0.274 2.960 -0.202", "O 0.995 -2.875 -1.266", "O -1.328 -2.330 0.068", "O 2.039 -1.250 0.663", "O 2.701 2.258 -1.188", "H -0.637 -0.432 -1.943", "H -0.595 1.236 -2.546", "H -2.013 0.213 -2.866", "H -2.585 0.185 -0.408", "H -2.525 1.844 -1.011", "H -0.936 3.036 2.057", "H 1.633 1.540 -0.353", "H 0.652 0.164 3.494", "H -1.752 -0.101 3.811", "H -0.399 -2.001 3.163", "H 3.003 -1.180 0.572", "H 1.071 -2.529 -2.170", "H 1.283 -3.801 -1.319", "H -0.544 -2.571 -0.485", "H -2.048 -2.159 -0.559", "H -1.011 -1.088 0.812", "H 1.408 0.029 0.412", "H 1.746 -1.878 -0.043", "H 2.954 3.110 -0.796", "H 2.366 2.480 -2.072"], "saddle 3": ["C -1.278 0.401 -2.027", "C -1.810 1.088 -0.756", "Si -0.453 1.658 0.377", "O -0.809 2.196 1.899", "O 1.063 0.985 0.171", "O -0.762 -0.300 1.477", "Si -0.378 -0.534 3.080", "F -0.084 3.129 -0.318", "O 0.605 -2.866 -1.275", "O -1.715 -2.375 0.186", "O 1.890 -1.326 0.355", "O 2.987 2.227 -1.160", "H -0.711 -0.511 -1.784", "H -0.605 1.063 -2.594", "H -2.103 0.112 -2.697", "H -2.510 0.427 -0.225", "H -2.382 1.991 -1.033", "H -0.654 3.141 2.050", "H 1.744 1.520 -0.332", "H 0.911 0.129 3.370", "H -1.433 0.002 3.970", "H -0.253 -1.996 3.304", "H 2.835 -1.311 0.120", "H 0.609 -2.555 -2.196", "H 0.944 -3.777 -1.305", "H -0.982 -2.621 -0.421", "H -2.450 -2.120 -0.392", "H -1.143 -1.076 0.961", "H 1.502 -0.322 0.278", "H 1.413 -1.932 -0.315", "H 3.300 3.036 -0.723", "H 2.712 2.518 -2.044"], "the products' complex": ["C 0.591 -3.627 1.355", "C 0.245 -2.159 1.654", "Si 1.498 -0.932 1.085", "O 1.961 -1.058 -0.475", "O 0.948 0.572 1.443", "O -0.082 -0.368 -2.088", "Si -1.571 -1.103 -2.086", "F 2.888 -1.167 1.890", "O 1.972 2.685 0.102", "O 0.057 2.313 -1.778", "O -2.149 2.451 -0.497", "O -1.725 1.024 1.471", "H -0.198 -4.303 1.720", "H 0.703 -3.800 0.273", "H 1.535 -3.927 1.838", "H 0.095 -2.006 2.738", "H -0.716 -1.886 1.182", "H 1.264 -0.853 -1.149", "H 1.956 3.540 0.562", "H -2.415 -0.577 -3.187", "H -1.310 -2.547 -2.279", "H -2.270 -0.888 -0.795", "H -1.979 1.830 0.376", "H -2.131 0.155 1.316", "H 1.362 1.361 1.002", "H 2.894 2.563 -0.181", "H 0.169 2.879 -2.559", "H 0.806 2.521 -1.161", "H -1.275 2.471 -1.038", "H -2.344 3.358 -0.202", "H -0.746 0.854 1.504", "H -0.034 0.623 -2.038"]}, "run_times": ["search by a learned potential (OrbMol-v2) plus a model of solvation (32 atoms): 835 s on 32 vCPUs (AMD EPYC).", "convergence of saddles, with the descents to their ends, by B3LYP-D4 in C-PCM water, in PySCF, 13 runs (32 atoms): 370 to 1,051 s each on 8 vCPUs (AMD EPYC, Intel Xeon).", "relaxation of the lowest candidates by B3LYP-D4 in C-PCM water, in PySCF, 4 runs (32 atoms): 497 to 702 s each on 8 vCPUs (AMD EPYC).", "vibrations by B3LYP-D4 in C-PCM water, in PySCF, 7 runs (32 atoms): 482 to 1,168 s each on 32 vCPUs (AMD EPYC, Intel Xeon).", "def2-TZVPD single points in PySCF, in four functionals in SMD water, and in ωB97M-V also in C-PCM and a vacuum, 13 runs (32 atoms): 496 to 1,030 s each on 8 vCPUs (AMD EPYC, Intel Xeon).", "search by a learned potential (OrbMol-v2) plus a model of solvation, 3 runs (13 to 17 atoms): 30 to 392 s each on 16 vCPUs (AMD EPYC, Intel Xeon).", "relaxation of the lowest candidates by B3LYP-D4 in C-PCM water, in PySCF, 5 runs (2 to 17 atoms): 12 to 190 s each on 4 vCPUs (AMD EPYC, Intel Xeon).", "vibrations by B3LYP-D4 in C-PCM water, in PySCF (17 atoms): 206 s on 16 vCPUs (AMD EPYC).", "vibrations by B3LYP-D4 in C-PCM water, in PySCF, 4 runs (2 to 15 atoms): 7 to 311 s each on 4 vCPUs (AMD EPYC).", "search by a learned potential (OrbMol-v2) plus a model of solvation, 2 runs (2 to 6 atoms): 11 to 18 s each on 4 vCPUs (AMD EPYC).", "def2-TZVPD single points in PySCF, in four functionals in SMD water, and in ωB97M-V also in C-PCM and a vacuum, 5 runs (2 to 17 atoms): 11 to 208 s each on 4 vCPUs (AMD EPYC, Intel Xeon)."]}